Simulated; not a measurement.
{"formula": "Li2Ca5F12", "space_group": "C2/m", "property": "effective masses", "method": {"name": "r²SCAN without spin–orbit coupling or phonons, as the bare bands' conductivity masses, averaged over each edge's carriers at 300 K", "program": "The DFT code and BoltzTraP2 26.3.1", "known_error": "We have no test on bands as narrow as its holes', whose masses depend strongly on the functional, and whose real carriers often hop as small polarons, while in our tests the electrons' masses of 12 semiconductors were 8% off HSE06's."}, "notes": ["A carrier's mass is the harmonic mean over directions.", "The distance to the next band is the least at one k-point, among the states within 0.1 eV of the edge.", "Values are capped at 50 mₑ. A heavier mass is only rough, and the interpolation's noise can make it far too light.", "Coordinates of k are in the reciprocal axes of the conventional cell.", "The remaining notes are on the crystal's structure and ground state.", "The gap of a halide in r²SCAN is typically 25 to 35% too narrow, by our tests."], "structure": {"cell": {"a": 12.349, "b": 5.795, "c": 7.285, "beta": 107.12}, "sites": [["Li", "4g", 0, 0.2189, 0], ["Ca", "2c", 0, 0, 0.5], ["Ca", "4i", 0.3131, 0, 0.154], ["Ca", "4i", 0.3177, 0, 0.6587], ["F", "4i", 0.0029, 0, 0.8026], ["F", "4i", 0.4983, 0, 0.2005], ["F", "8j", 0.1559, 0.2496, 0.5734], ["F", "8j", 0.1701, 0.263, 0.0907]], "relaxed_in": "r²SCAN", "starting_structure": "a calculated one from the Alexandria database"}, "values": {"electron_mass_mₑ": 0.64, "electron_masses_by_direction_mₑ": {"along b": 0.6, "along a": 0.63, "normal to the ab plane": 0.7}, "electron_density_of_states_mass_mₑ": 0.63, "effective_density_of_conduction_states_at_300_K_per_cm3": 1.3e+19, "conduction_bottom_at": "Γ", "distance_to_the_next_conduction_band_eV": 1.01, "hole_mass_mₑ": 4.7, "hole_masses_by_direction_mₑ": {"along b": 1.6, "along c": "over 50", "normal to the bc plane": "over 50"}, "hole_density_of_states_mass_mₑ": 14, "effective_density_of_valence_states_at_300_K_per_cm3": 1.3e+21, "valence_top_at": "zone-boundary point k = (1, 0, −0.5)", "distance_to_the_next_valence_band_eV": 0.01}, "ground_state": {"method": "r²SCAN", "program": "dft", "energy_above_hull_meV_per_atom": 67, "magnetic_order": "none"}, "notes_on_the_results": {"notes": ["Holes, whose edge lies at the zone-boundary point k = (1, 0, −0.5): 1.61 mₑ along b, 88 along c and 370 normal to the bc plane, with a harmonic mean of 4.74. Their density-of-states mass, with all bands and valleys, is 13.6 mₑ. At the edge's own wavevector, the next band lies 0.05 eV lower. Among the states within 0.1 eV of the edge, that vertical distance falls to about 0.01 eV."]}, "run_times": {"this_property": ["r²SCAN single point with band energies, 5 runs (19 atoms, 48 k-points): from 8 s (bands at 72 k-points) to 22 s (bands at 320 k-points) on 16 vCPUs (Intel Xeon), summing to 76 s.", "r²SCAN single point with band energies (19 atoms, 48 k-points, bands at 1 k-point): 14 s on 4 vCPUs (Intel Xeon).", "BoltzTraP2, band interpolation and Boltzmann transport (19 atoms, 6 bands, 421 irreducible k-points): 8 s on 4 vCPUs (Intel Xeon).", "Together these used 22 vCPU-minutes."]}}